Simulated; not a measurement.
{"property": "capture of carriers at a defect's level", "host": "monoclinic HfO₂", "formula": "HfO2", "space_group": "P2_1/c", "defect": "Sr on a site of Hf next to a vacancy of O", "symbol": "Sr_Hf–v_O", "level": "(+2/+1)", "lies_on": "site 2 of O's 2 kinds (3 Hf at a mean 2.08 Å in the crystal)", "method": "Every value is calculated by DFT, and not measured, in our plane-wave PAW DFT code. Each is under its method's name: the screened hybrid HSE06; DD-r²SCAN, which is r²SCAN with a share of 1/ε∞ = 0.22 of unscreened exact exchange; the middle-range hybrid HISS; or plain r²SCAN, whose gap is too narrow. The cell has 144 sites, on r²SCAN's lattice, with one mean-value k-point and smooth cutoffs centred on 510 eV (HSE06 and HISS) and 540 eV (DD-r²SCAN and r²SCAN). Each charge's start came from a search of many sites, shapes and spins in r²SCAN and HSE06, on an earlier build. HSE06 relaxed those starts. To find two states that a downhill path joins, one charge's structure is then given the other charge and relaxed. Each method relaxed both states at those spins, and followed each along the line through the minima, with closed shells kept unpolarised. Lower electronic states were searched for at both minima's structures, and not at the other points. The points take a looser SCF tolerance than the default, which moved a test's energy by under 0.2 meV. Where the carrier leaves its orbital on the defect, the difference of the two curves is extended as a straight line. Levels have Kumagai and Oba's correction (Phys. Rev. B 89, 195205), and count from that method's own band edges. The ions beyond the cell are added, as a second vibration that a point charge displaces, to the relaxation energies, Huang–Rhys factors, light, barriers and cross-sections. Cross-sections follow Alkauskas, Yan and Van de Walle (Phys. Rev. B 90, 075202), on each method's anharmonic curves. All take HSE06's electron–phonon coupling with the bands within 26 meV of the edge, uncorrected for the cell's charge, and a point charge's Sommerfeld factor at HSE06's harmonic mean mass. That analysis is by our own code. There is no spin–orbit coupling, dispersion term, vibrational entropy or narrowing of the gap by vibrations.", "lab_check": {"result": "This kind missed most of the marks that were set before it was compared with measurements. Only its levels passed. The figures are HSE06's, mostly for Si, Ge and GaN, and no gate oxide or silicon nitride was checked.", "levels": "Passed in HSE06 and DD-r²SCAN, and missed in the other two. 55 of 57 were found, and missed by 0.13 eV on average (10% of the gap), and by up to 0.67. DD-r²SCAN's missed by 0.13, HISS's by 0.18 and r²SCAN's by 0.28. Differences within a host missed by 0.14 eV, which is 90% of their mean size, though those over 0.2 eV had the right sign in 93% of pairs. The only three in oxides (Ga₂O₃ and ZnO) were all about 0.4 eV too shallow (34 to 71% of their depth). HSE06's gaps of GaN and AlN are 8% too narrow, and the other hybrids' 5 to 16% too wide. Oxides' gaps may be further off.", "relaxation_energies": "Missed. 20 were too large by 0.17 eV on average (53% of the measured mean), as an offset and not a factor, and the other hybrids' were larger still. In GaN about 0.07 eV of that comes from how the measured ones are defined. Changes within a host were good to 28%, and those over 0.1 eV had the right sign in 96% of pairs. Ten phonon energies were 37% too low, largely as they leave out the ions beyond the cell.", "light": "Missed. All 16 energies were too low, by 0.45 eV on average (17%; DD-r²SCAN's missed by 12% and HISS's by 11%) and by up to 1.3 in ZnO, though changes over 0.2 eV within a host all had the right sign. Ten widths in GaN were within 11% on average, but their order was unreliable.", "cross_sections": "Missed badly. 30 of 44 got a value. The 16 that release under three times their relaxation energy were off by a median factor of 10, and by up to 10⁵. The other 14 were off by a median factor of about 6,000, and by up to 10¹⁰ or more, nearly all too low, as were all 7 at attractive centres.", "barriers": "Missed. The cross-sections' own had a value for only 11, which missed by 0.02 eV on average, or as much as their size. Of the 16 classical barriers on the curves, 8 were under 0.1 eV, and the rest were 0.12 to 2.3 eV. So a high barrier or a small cross-section here doesn't show that the real capture is slow."}, "known_error": "A random sample, of 69 levels of 25 defects, was repeated in HSE06 in a cell about twice as large, at one k-point. In gaps over 2 eV the levels moved by 0.3% of the gap on average, the relaxation energies by 1.5% of their mean and the barriers by 5% of theirs. In narrower gaps those were 1.3%, 7% and 27%, the last mostly in a few cases. Cross-sections typically moved under twofold, but at worst by over 10⁵ (in Ge). By the later, fuller set of those repeats, about one in nine distances between the minima, and one in seven Huang–Rhys factors, moved by 10% or more. Searching 26 crossings in all coordinates changed their barriers by about 20% of their mean, and lowered 5 by over 0.1 eV. In a small cell, VASP's HSE06 repeated 172 sums of the two relaxation energies to 0.3% of their mean in the wider gaps, and to 0.5% in the narrower. In one more it ended in another electronic state, and was 55% higher. A barrier that rests on an extended curve is rough. Searching 61 defects again, with three times the random moves, found a lower state at 7 of their 183 stable charges (4%).", "definitions": "Q is the mass-weighted distance along the straight line from the higher charge's minimum (x = 0) to the lower's (x = 1). A charge's relaxation energy is its energy at the other's structure above its own minimum. Its phonon energy is from the cell's curvature along Q about that minimum, and its Huang–Rhys factor counts the phonons in its relaxation. A barrier on the curves is the least classical energy at which the two states meet, with the carrier at its band's edge. Tunnelling or a crossing off the line can make a real activation energy far lower, and a repulsive centre's field adds to it. Marcus's is (released − λ)²/4λ, for the mean relaxation energy λ, where the two are within twofold. A capture is inverted if it releases more than the final charge's relaxation energy. Light's energies are vertical ones, between the level and that band's edge. They're given where they lie in the gap and both charges keep the carrier on the defect, and don't show that it glows. A width is at half height, for a Gaussian. It takes one vibration along the line for all those in the cell, and so is narrower than they would give wherever soft and stiff ones both take part. A cross-section is for direct capture by many phonons alone, into one final structure, and is the coefficient over √(3kT/m), with the density-of-states mass. It leaves out capture through excited or hydrogen-like states, other vibrations, Auger capture and light, so a real one can be far larger. The carrier is taken to be in its band, though many oxides trap holes by themselves. A host's atom between the sites, with an empty site beside it, has sometimes just swung aside by about 1 Å, with its bonds whole. A small v is a vacancy.", "notes_with_values_in_HSE06_unless_they_name_another_method": ["In this host HSE06 traps a hole with no defect, about 0.11 eV from its band's edge. So a defect binds one only by as much as its level is deeper than that.", "Some of these results are doubtful; see the notes after them."], "band_gap_eV": {"HSE06": 5.72, "DD-r²SCAN": 6.58, "HISS": 6.58, "r²SCAN": 4.59}, "level_above_valence_band_eV": {"HSE06": 3.85, "DD-r²SCAN": 4.26, "HISS": 4.47, "r²SCAN": 3.05}, "distance_between_the_minima_u½Å": {"HSE06": 3.54, "DD-r²SCAN": 3.57, "HISS": 3.59, "r²SCAN": 3.52}, "longest_move_of_an_atom_Å": {"HSE06": 0.3, "DD-r²SCAN": 0.3, "HISS": 0.31, "r²SCAN": 0.29}, "part_of_each_relaxation_energy_from_ions_beyond_the_cell_eV": 0.28, "states": [{"charge": 2, "net_spin_μB": 0, "structure_in_HSE06": "One O lies between the sites, with 1 O at 1.44 Å, 2 Hf at 2.26 to 2.49 Å and 1 Sr at 2.40 Å. One Sr lies 0.42 Å from a 7-fold site of Hf, with 7 O at 2.24 to 2.84 Å. A 3-fold site of O is empty, 1.40 Å from the O and 2.09 Å from the Sr. A 3-fold site of O is empty, 2.97 Å from the O and 1.74 Å from the Sr. The two empty sites are 2.83 Å apart. Those two atoms are 2.40 Å apart.", "relaxation_energy_eV": {"HSE06": 1.3, "DD-r²SCAN": 1.34, "HISS": 1.39, "r²SCAN": 1.23}, "phonon_energy_meV": {"HSE06": 26, "DD-r²SCAN": 26, "HISS": 27, "r²SCAN": 25}, "Huang_Rhys_factor": {"HSE06": 42.0, "DD-r²SCAN": 44.0, "HISS": 45.0, "r²SCAN": 41.0}}, {"charge": 1, "net_spin_μB": 1, "structure_in_HSE06": "One O lies between the sites, with 1 O at 1.44 Å, 2 Hf at 2.26 to 2.48 Å and 1 Sr at 2.40 Å. One Sr lies 0.40 Å from a 7-fold site of Hf, with 7 O at 2.26 to 3.06 Å. A 3-fold site of O is empty, 1.41 Å from the O and 2.09 Å from the Sr. A 3-fold site of O is empty, 2.98 Å from the O and 1.74 Å from the Sr. The two empty sites are 2.83 Å apart. Those two atoms are 2.40 Å apart.", "relaxation_energy_eV": {"HSE06": 1.27, "DD-r²SCAN": 1.36, "HISS": 1.42, "r²SCAN": 1.07}, "phonon_energy_meV": {"HSE06": 28, "DD-r²SCAN": 28, "HISS": 29, "r²SCAN": 27}, "Huang_Rhys_factor": {"HSE06": 39.0, "DD-r²SCAN": 41.0, "HISS": 43.0, "r²SCAN": 33.0}}], "electron_capture": {"reaction": "Sr_Hf–v_O(+2) + e⁻ → Sr_Hf–v_O(+1)", "centre": "attractive", "energy_released_eV": {"HSE06": 1.87, "DD-r²SCAN": 2.32, "HISS": 2.11, "r²SCAN": 1.54}, "barrier_rests_on_an_extended_curve_in": "HSE06, DD-r²SCAN and HISS", "barrier_on_the_curves_eV": {"HSE06": 0.06, "r²SCAN": "not found, as the level stops moving"}, "Marcus's_barrier_eV": {"HSE06": 0.07, "DD-r²SCAN": 0.17, "HISS": 0.09, "r²SCAN": 0.03}, "emitted_light_eV": {"HSE06": 0.6, "DD-r²SCAN": 0.97, "HISS": 0.69, "r²SCAN": 0.47}, "its_width_at_0_K_eV": {"DD-r²SCAN": 0.49, "HISS": 0.51}, "absorbed_light_that_frees_the_carrier_eV": {"HSE06": 3.17, "DD-r²SCAN": 3.67, "HISS": 3.5, "r²SCAN": 2.76}, "doubts_on_the_cross_section": "An attractive centre often captures much faster through its hydrogen-like states.", "direct_multiphonon_cross_section_at_300_K_cm²": {"HSE06": 3.5e-15, "DD-r²SCAN": 6.6e-17, "HISS": 1.2e-15}, "its_range_among_the_hybrids_in_decades": 1.7, "in_HSE06": {"coupling_eV_per_u½Å": 0.0051, "coupling_taken_at": "Sr_Hf–v_O(+1)", "Sommerfeld_factor_at_300_K": 21.0, "coefficient_at_300_K_cm³_per_s": 3.2e-08, "cross_section_cm²": {"150 K": 4e-15, "450 K": 3.2e-15}, "its_activation_energy_near_300_K_eV": 0.0}}, "hole_capture": {"reaction": "Sr_Hf–v_O(+1) + h⁺ → Sr_Hf–v_O(+2)", "centre": "repulsive", "energy_released_eV": {"HSE06": 3.85, "DD-r²SCAN": 4.26, "HISS": 4.47, "r²SCAN": 3.05}, "Marcus's_barrier_eV": {"HSE06": 1.28, "DD-r²SCAN": 1.57, "HISS": 1.66, "r²SCAN": 0.79}, "emitted_light_eV": {"HSE06": 2.55, "DD-r²SCAN": 2.91, "HISS": 3.07, "r²SCAN": 1.82}, "its_width_at_0_K_eV": {"HSE06": 0.52, "DD-r²SCAN": 0.53, "HISS": 0.54, "r²SCAN": 0.5}, "absorbed_light_that_frees_the_carrier_eV": {"HSE06": 5.12, "DD-r²SCAN": 5.62, "HISS": 5.88, "r²SCAN": 4.12}, "direct_multiphonon_cross_section_at_300_K_cm²": {"HSE06": "under 1e-24", "DD-r²SCAN": "under 1e-24", "HISS": "under 1e-24", "r²SCAN": "under 1e-24"}, "in_HSE06": {"coupling_eV_per_u½Å": 0.0091, "coupling_taken_at": "Sr_Hf–v_O(+1)", "Sommerfeld_factor_at_300_K": 0.0014}}, "agreement_between_methods": {"the_level_lies": {"in the gap's upper half": "HSE06, DD-r²SCAN, HISS and r²SCAN"}, "the_lower_barrier_on_the_curves_is": {"the electron's": "HSE06, DD-r²SCAN and HISS"}, "the_electron's_capture_is": {"inverted": "HSE06, DD-r²SCAN, HISS and r²SCAN"}, "the_hole's_capture_is": {"inverted": "HSE06, DD-r²SCAN, HISS and r²SCAN"}, "range_of_λ_among_the_hybrids_as_percent_of_its_mean": 9}, "atoms_in_HSE06": {"orbital_that_takes_the_carrier": "By Löwdin's projections at x = 0.5 and one k-point, which can make like atoms differ, it has 31% on Hf4 (mostly d), 26% on Hf2 (mostly d) and 16% on Sr1 (mostly s), and 3% on the half of the atoms that is furthest from the defect.", "bonds_and_near_distances_that_change_most_Å_from_+2_to_+1": ["Hf4–Hf2 3.785 → 3.506", "O5–Sr1 2.844 → 3.059", "Hf7–O3 2.377 → 2.181", "Hf2–Sr1 3.768 → 3.654", "O11–Hf2 2.005 → 2.118", "Hf4–Sr1 3.506 → 3.412", "Hf6–O5 2.167 → 2.098", "Hf4–O10 2.012 → 2.079", "Hf8–O9 2.300 → 2.232"], "shortest_distances_between_a_vacancy's_neighbours_Å": ["Hf–Sr 3.51 → 3.41 (3.31 in the perfect crystal)", "Hf–Sr 3.60 → 3.62 (3.41 in the perfect crystal)", "Hf–Hf 3.62 → 3.62 (3.31 in the perfect crystal)", "Hf–Hf 3.79 → 3.51 (3.41 in the perfect crystal)", "Hf–Sr 3.77 → 3.65 (3.91 in the perfect crystal)", "Hf–Sr 4.00 → 3.99 (3.91 in the perfect crystal)"], "columns": "atom | place at x = 0, in Å from the defect's middle | move to x = 1, in Å | moments at x = 0 and 1, in μB | Bader charges likewise", "nearest_atoms": ["O1 | 0.04 1.32 0.64 | 0.01 0.00 0.01 | 0.00 0.00 | -0.71 -0.73", "Sr1 | -0.81 -0.77 -0.19 | -0.01 0.00 0.03 | 0.00 0.17 | 1.60 1.54", "O2 | 0.00 0.35 1.72 | 0.01 0.03 0.04 | 0.00 0.01 | -0.79 -0.79", "Hf1 | 1.91 2.16 -0.31 | 0.00 -0.01 -0.01 | 0.00 0.01 | 2.75 2.75", "O3 | 2.68 -2.04 1.07 | 0.28 -0.05 0.10 | 0.00 0.05 | -1.42 -1.44", "O4 | -1.91 -2.14 -1.58 | 0.01 0.00 -0.01 | 0.00 0.00 | -1.39 -1.39", "Hf2 | 1.97 -3.28 -0.55 | -0.05 0.12 0.09 | 0.00 0.28 | 2.73 2.48", "Hf3 | -0.71 1.75 -2.77 | -0.01 0.00 0.00 | 0.00 0.00 | 2.73 2.73", "O5 | 0.93 -2.15 -1.97 | 0.05 -0.12 -0.16 | 0.00 0.02 | -1.40 -1.40", "O6 | 1.03 2.63 -2.15 | 0.00 -0.01 -0.01 | 0.00 0.00 | -1.37 -1.38", "Hf4 | 1.59 -0.89 2.36 | 0.00 -0.07 -0.11 | 0.00 0.27 | 2.71 2.45", "O7 | -2.23 -2.14 1.21 | -0.01 -0.01 0.01 | 0.00 0.00 | -1.40 -1.40", "O8 | -2.08 0.62 -1.72 | -0.02 0.01 -0.01 | 0.00 0.00 | -1.40 -1.40", "Hf5 | -1.51 1.72 2.55 | 0.01 0.00 0.00 | 0.00 0.00 | 2.79 2.78", "O9 | 0.20 -2.28 2.76 | 0.01 -0.04 0.05 | 0.00 0.02 | -1.38 -1.39", "Hf6 | -0.66 -3.48 -2.60 | 0.01 -0.01 -0.01 | 0.00 0.01 | 2.78 2.77", "O11 | 2.93 -4.63 -1.68 | -0.02 0.02 0.03 | 0.00 0.01 | -1.38 -1.40", "Hf7 | 3.65 -3.57 2.60 | 0.01 0.01 0.01 | 0.00 0.01 | 2.77 2.77", "Hf8 | 0.96 -3.08 4.78 | 0.00 0.01 -0.01 | 0.00 0.00 | 2.77 2.77"]}, "curves_in_HSE06": {"columns": "x | Q in u½Å | the cell's energy in eV above its own minimum, of Sr_Hf–v_O(+2) | of Sr_Hf–v_O(+1). Brackets mark a point that the curve leaves out, as one charge's electrons are changing their state there or before it, and a dash one that wasn't obtained.", "points": ["-1.56 | -5.53 | 2.610 | –", "-1.16 | -4.10 | 1.408 | –", "-0.76 | -2.71 | 0.605 | –", "-0.37 | -1.32 | 0.141 | (1.373)", "0.00 | 0.00 | 0.000 | (0.990)", "0.25 | 0.89 | 0.063 | 0.601", "0.50 | 1.77 | 0.253 | 0.277", "0.75 | 2.66 | 0.569 | 0.071", "1.00 | 3.54 | 1.014 | 0.000", "1.35 | 4.79 | 1.864 | 0.149", "1.70 | 6.04 | 2.975 | 0.608", "2.06 | 7.30 | 4.371 | 1.406", "2.43 | 8.61 | 6.106 | 2.604"]}, "host_crystal": {"primitive_cell_Å": ["5.1136 0.0000 -0.0068", "0.0000 5.1816 0.0000", "-0.8647 0.0000 5.2237"], "supercell_matrix": [[-1, 2, -1], [1, 2, 1], [2, -1, -1]], "nearest_image_Å": 12.4, "means_over_directions_in_r²SCAN": {"optical_permittivity": 4.55, "static_permittivity": 17.6, "mean_longitudinal_optical_phonon_meV": 83}, "masses_of_one_band_and_valley_in_HSE06": {"electron": {"density_of_states": 1.6, "harmonic_mean": 1.3}, "hole": {"density_of_states": 3.1, "harmonic_mean": 2.7}}}, "notes_on_the_results": {"notes_with_values_in_HSE06_unless_they_name_another_method": ["This Sr_Hf–v_O(+1) lies 2.77 eV above the lowest that was found at that charge, and so is metastable. The level between the two charges' lowest states is at 1.08 eV from the valence band's edge.", "Sr_Hf–v_O(+1) is never the lowest charge (a negative U), by at least 0.29 eV: +2 and 0 are equal at 0.78 eV from the valence band's edge.", "In HSE06 the carrier changes its orbital on the defect between the minima. The curves keep to one orbital, so barriers beyond that change are less sure.", "In r²SCAN the level stops moving along the line before it reaches the conduction band. An excited state, which an extended curve may follow, or other motions could still take it there, so this doesn't show that electrons are captured slowly.", "In r²SCAN the carrier moves to other atoms on the way to the conduction band, and the curves follow it. Its first orbital might still reach the band."]}, "run_times": ["HSE06 relaxation and search for lower electronic states in our DFT code, 4 runs (143 atoms): 31 to 151 s each on one H100.", "HSE06 in our DFT code: both charges' relaxations, the points of both curves, and the searches for lower electronic states (143 atoms): 218 s on one H100.", "HSE06 relaxation of the perfect supercell, and band edges in the primitive cell, in our DFT code (144 atoms): 19 s on one H200.", "HSE06 electron–phonon couplings with the band edges in our DFT code (143 atoms): 150 s on one H100.", "DD-r²SCAN in our DFT code: both charges' relaxations, the points of both curves, and the searches for lower electronic states (143 atoms): 256 s on one H100.", "DD-r²SCAN relaxation of the perfect supercell, and band edges in the primitive cell, in our DFT code (144 atoms): 17 s on one H200.", "HISS in our DFT code: both charges' relaxations, the points of both curves, and the searches for lower electronic states (143 atoms): 254 s on one H100.", "HISS relaxation of the perfect supercell, and band edges in the primitive cell, in our DFT code (144 atoms): 49 s on one H200.", "r²SCAN in our DFT code: both charges' relaxations, the points of both curves, and the searches for lower electronic states (143 atoms): 1,374 s on 32 vCPUs (Intel Xeon 6975P-C).", "r²SCAN relaxation of the perfect supercell, and band edges in the primitive cell, in our DFT code (144 atoms): 20 s on 32 vCPUs (AMD EPYC)."]}